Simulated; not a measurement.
{"formula": "SrTi2O5", "space_group": "Cmcm", "property": "band gap", "method": {"name": "HSE06, without phonons or spin–orbit coupling, but for the values that name the coupling", "program": "dft", "known_error": "In our tests on 25 oxides of early transition metals to which it gave 2 to 4 eV, HSE06 missed the measured gap, mostly an edge of absorption, by 0.4 eV on average, and was usually too wide."}, "notes": ["Coordinates of k are in the reciprocal axes of the conventional cell."], "caution": "The crystal's structure or ground state is in some doubt; see the notes after the results.", "values": {"band_gap_eV": 3.92, "gap_type": "indirect, but nearly direct", "valence_top_at": "zone-boundary point k = (0, 1, 0)", "conduction_bottom_at": "Γ", "least_direct_gap_eV": 3.93, "least_direct_gap_at": "Γ", "band_gap_with_spin_orbit_eV": 3.92}, "structure": {"cell": {"a": 3.873, "b": 10.052, "c": 10.027}, "sites": [["Sr", "4c", 0, 0.0734, 0.25], ["Ti", "8f", 0, 0.3614, 0.059], ["O", "4c", 0, 0.3181, 0.25], ["O", "8f", 0, 0.1734, 0.5327], ["O", "8f", 0, 0.4581, 0.6104]], "relaxed_in": "r²SCAN", "starting_structure": "a calculated one from the Alexandria database"}, "ground_state": {"method": "r²SCAN", "program": "dft", "energy_above_hull_meV_per_atom": 65, "band_gap_eV": 2.75, "magnetic_order": "none"}, "notes_on_the_results": {"notes": ["Spin–orbit coupling doesn't change the gap in r²SCAN on this structure, and so is taken not to change HSE06's.", "The remaining notes are on the crystal's structure and ground state.", "Another structure of this formula, one built by analogy with a form of BaTi₂O₅, in space group C2, lies 53 meV per atom below the crystal."]}, "run_times": {"this_property": ["HSE06 single point with band energies (16 atoms, 81 k-points, bands at 9 k-points): 32 s on 16 vCPUs (Intel Xeon).", "r²SCAN+SOC single point with band energies (16 atoms, 48 k-points, with a search for the band edges over many further k-points): 15 s on 16 vCPUs (AMD EPYC).", "Together these used 13 vCPU-minutes.", "Of these, the runs added for a study of the band edges with spin–orbit coupling (methods run: r²SCAN+SOC) used 4.0 vCPU-minutes.", "A calculation may also rest on runs that weren't added for it."]}}